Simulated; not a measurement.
{"formula": "Cu2CdGeSe4", "space_group": "I-42m", "property": "vacancy", "of": {"defect": "Se vacancy", "charge": 0}, "method": {"name": "r²SCAN supercell, relaxed in a fixed cell", "program": "dft", "known_error": "In 25 pure metals the vacancy's energy was 0.3 eV from the measured one on average and up to 1.1 eV off, and five vacancies other than O's in compounds with a gap were 0.2 to 1.1 eV too low; no alloy or metallic compound was checked, and of magnetic compounds only two oxides, whose O vacancies were 0.3 and 0.9 eV too high."}, "notes": ["It is in a supercell of 64 atoms that repeats every 11.5 Å.", "In the compound the chemical potential of Se is at most its element's, and wherever it is lower, the vacancy costs less by as much.", "Only the neutral defect was calculated, though in a crystal with a gap a charged one may cost less.", "The remaining notes are on the crystal's structure and ground state.", "r²SCAN puts Cu's and Ag's filled d levels too high, so such a compound's gap is typically 0.6 to 1.1 eV too narrow, and can close."], "caution": "The crystal's structure or ground state is in some doubt; see the notes after the results.", "structure": {"cell": {"a": 5.773, "c": 11.081}, "sites": [["Cu", "4d", 0, 0.5, 0.25], ["Cd", "2a", 0, 0, 0], ["Ge", "2b", 0, 0, 0.5], ["Se", "8i", 0.2307, 0.2307, 0.3648]], "relaxed_in": "r²SCAN", "starting_structure": "a calculated one from the Materials Project"}, "values": {"formation_energy_with_its_atom_put_in_its_element_eV": 2.14, "the_same_with_no_atom_moved_eV": 3.09, "element_as": "trigonal Se (space group P3_121)", "change_of_net_moment_muB": 0.0}, "ground_state": {"method": "r²SCAN", "program": "dft", "energy_above_hull_meV_per_atom": 3, "magnetic_order": "none"}, "notes_on_the_results": {"notes": ["Relaxing moves the nearest atoms: 1 Ge by 0.39 Å inwards; 2 Cu by 0.58 Å outwards on average; 1 Cd by 0.51 Å inwards. The distances that shorten by 0.4 Å or more, to under 3.6 Å, are 1 Cd–Ge from 4.08 to 3.03 Å and 2 Cd–Cu from 4.00 to 3.48 Å.", "The crystal's gap in r²SCAN is 0.16 eV, and the vacancy leaves no level deep in it, and no free electrons or holes. Its filled levels lie in the valence band or near it, so any electrons that it frees lie that low, which doesn't rule out a deep donor.", "A learned potential (PET-OMat) gave DFT its first guess. It also pushed the atoms around this vacancy to look for other minima, and the lowest that it reached in that way led DFT to a higher form. From the undistorted crystal, DFT reached the same energy. Also relaxed: the same site from a pushed guess, 0.35 eV higher (its largest move is Cu's 0.88 Å and its shortest new contact is Cu–Ge at 2.67 Å).", "The remaining notes are on the crystal's structure and ground state.", "Learned potentials relaxed some other structures of this formula and put them higher, and DFT didn't calculate them, so one may still be lower."]}, "run_times": {"this_property": ["The learned potential PET-OMat, relaxations of a supercell with a vacancy (63 atoms, 1 defect position): 34 s on 16 vCPUs (Intel Xeon).", "r²SCAN relaxation in a fixed cell, 4 runs (9 k-points): from 86 s (63 atoms, 5 steps) to 2.2 min (63 atoms, 9 steps) on 16 vCPUs (AMD EPYC), summing to 6.8 min.", "r²SCAN single point, 8 runs (63 atoms): from 45 s (9 k-points) to 2.4 min (32 k-points) on 16 vCPUs (AMD EPYC), summing to 12 min.", "r²SCAN single point (8 atoms, 72 k-points): 10 s on 4 vCPUs (AMD EPYC).", "Together these used 5.1 vCPU-hours.", "Its runs, timed or not, include those on the perfect crystal, but not any shared ones behind its element's energy."]}}